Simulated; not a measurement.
{"formula": "C13H13AgN4O3S", "space_group": "P-1", "property": "surface energy and band edges", "of": {"face": "(1 0 -1)", "termination": "2 H, with C2H at 0.38 Å and C3H at 0.87 Å beneath it as cut"}, "method": {"name": "r²SCAN+rVV10 on a slab, with HSE06 for the band edges that are marked so", "program": "dft", "known_error": "In our tests on ten faces, ionisation energies were on average 0.4 eV off in HSE06 and 0.8 in r²SCAN, and up to 1.1 and 1.7 too low (MgO), and seven faces' affinities 0.3 and 0.4 eV off on average, and up to 0.9 and 1.2; the surface energy is untested."}, "notes": ["Layers, chains or molecules can stay where the learned potential left them, with forces under the limit, so the outer atoms' moves are unsure.", "The cut isn't flat, but goes round some atoms.", "The cut breaks no bond between nearest neighbours.", "The slab is bare and stoichiometric. A learned potential (PET-OMat) chose its cut and starting positions, from which r²SCAN+rVV10 relaxed it, with its middle held. A reconstruction may have been missed.", "The remaining notes are on the crystal's structure and ground state.", "r²SCAN+rVV10 puts Cu's and Ag's filled d levels too high, so such a compound's gap is typically 0.6 to 1.1 eV too narrow, and can close."], "values": {"surface_energy_J_per_m2": 0.13, "ionisation_energy_eV": 5.09, "electron_affinity_eV": 3.24, "ionisation_energy_hse06_eV": 5.8, "electron_affinity_hse06_eV": 2.86, "gap_at_face_eV": 1.85, "tensile_surface_stress_averaged_over_directions_N_per_m": 0.0, "outer_atoms_move_out_from_slab_middle_A": {"H": {"least": -0.21, "greatest": 0.01}}}, "structure": {"cell": {"a": 7.561, "b": 9.616, "c": 9.992, "alpha": 100.94, "beta": 90.21, "gamma": 104.96}, "sites": [["Ag", "2i", 0.1649, 0.0363, 0.4192], ["C", "2i", 0.0067, 0.2512, 0.1043], ["C", "2i", 0.0199, 0.1562, 0.192], ["C", "2i", 0.1183, 0.3948, 0.135], ["C", "2i", 0.1194, 0.7985, 0.0155], ["C", "2i", 0.1769, 0.7397, 0.4898], ["C", "2i", 0.2098, 0.6461, 0.5709], ["C", "2i", 0.2351, 0.4384, 0.2514], ["C", "2i", 0.2385, 0.3379, 0.3333], ["C", "2i", 0.3276, 0.7034, 0.6858], ["C", "2i", 0.3748, 0.9403, 0.6274], ["C", "2i", 0.4046, 0.2988, 0.881], ["C", "2i", 0.4155, 0.8533, 0.7142], ["C", "2i", 0.4567, 0.0862, 0.1683], ["O", "2i", 0.1235, 0.1453, 0.7207], ["O", "2i", 0.1618, 0.4094, 0.787], ["O", "2i", 0.3674, 0.3139, 0.6267], ["N", "2i", 0.1329, 0.1985, 0.3034], ["N", "2i", 0.2369, 0.9247, 0.0328], ["N", "2i", 0.2561, 0.8852, 0.5195], ["N", "2i", 0.3478, 0.9561, 0.1507], ["H", "2i", 0.0623, 0.9567, 0.8285], ["H", "2i", 0.0835, 0.7002, 0.3997], ["H", "2i", 0.1132, 0.4695, 0.0673], ["H", "2i", 0.1105, 0.7274, 0.0899], ["H", "2i", 0.1433, 0.5298, 0.5464], ["H", "2i", 0.323, 0.2724, 0.9667], ["H", "2i", 0.3248, 0.5484, 0.2804], ["H", "2i", 0.3261, 0.3665, 0.4259], ["H", "2i", 0.3495, 0.6314, 0.752], ["H", "2i", 0.437, 0.0575, 0.6465], ["H", "2i", 0.4508, 0.1567, 0.0957], ["H", "2i", 0.484, 0.2192, 0.8505], ["H", "2i", 0.4953, 0.4094, 0.9079], ["S", "2i", 0.2522, 0.2923, 0.7426]], "relaxed_in": "r²SCAN+rVV10", "starting_structure": "a measured one from the Crystallography Open Database", "slab": {"atoms": 210, "thickness_A": 18.0, "surface_cell": {"a": 9.62, "b": 12.51, "gamma": 107.9}}}, "ground_state": {"method": "r²SCAN+rVV10", "program": "dft", "energy_above_hull_meV_per_atom": 281, "magnetic_order": "none"}, "run_times": {"this_property": ["The learned potential PET-OMat, first guess at the structure, which DFT may not use (70 atoms): 55 s on 4 vCPUs (AMD EPYC).", "The learned potential PET-OMat, screening and relaxations of candidate slabs, 6 runs: from 9 s (at most 128 atoms) to 14 min (at most 200 atoms, 7 faces) on 16 vCPUs, summing to 26 min.", "r²SCAN+rVV10 relaxation in a fixed cell, 8 runs (cell with vacuum): from 82 s (140 atoms, 6 k-points, 12 steps) to 4.3 min (140 atoms, 4 k-points, 22 steps) on 16 vCPUs (Intel Xeon), summing to 25 min.", "r²SCAN+rVV10 single point, 15 runs: from 19 s (70 atoms, 24 k-points) to 1.7 min (210 atoms, 6 k-points, cell with vacuum) on 16 vCPUs (Intel Xeon), summing to 11 min.", "r²SCAN+rVV10 single point with band energies, 6 runs: from 21 s (70 atoms, 18 k-points, bands at 1 k-point) to 3.9 min (210 atoms, 6 k-points, bands at 14 k-points, cell with vacuum) on 16 vCPUs (Intel Xeon), summing to 13 min.", "HSE06 single point with band energies (70 atoms, 18 k-points, bands at 5 k-points): 42 s on 32 vCPUs (Intel Xeon).", "HSE06 single point, 4 runs (140 atoms, cell with vacuum): from 65 s to 1.8 min (both of those: 2 k-points) on 16 vCPUs (Intel Xeon), summing to 6.2 min.", "Together these used 22 vCPU-hours.", "These runs were for 4 cuts of its faces together."]}}